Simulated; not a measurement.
{"formula": "CeGdCl3", "space_group": "C2/m", "property": "electric field gradients and quadrupole couplings", "method": {"name": "r²SCAN+U (U = 1 eV on Ce)", "program": "dft", "known_error": "In our tests on 74 crystals, none a known magnet or with a U, 83 quadrupole couplings lay typically 10% from the measured ones, but small ones can be far off, and in four salts with nearly degenerate d orbitals Fe's Mössbauer splittings were mostly 1.6 to 3 times too large."}, "notes": ["The gradients are for atoms at rest. Vzz is the tensor's principal value of largest size. A coupling is the size of eQVzz/h, for the isotope's tabulated quadrupole moment Q (Stone, IAEA, INDC(NDS)-0833, 2021). A site's number counts its element's sites in the structure's order.", "Spin–orbit coupling is left out, which can move the gradients at and beside Ce and Gd. In our tests it moved some heavy elements' by next to nothing, and Bi's in Bi₂Se₃ by over half.", "The gradient at Gd is less sure than the known error says: in our tests on three metals, Gd's was 0.4 to 1.6 times the measured one.", "The gradients are those of the magnetic state, whose order, uneven filling of the orbitals or slight distortion can give a site a gradient or an asymmetry that the structure's symmetry forbids. Where it makes a site's atoms differ, the largest is given. An NQR line leaves out the hyperfine field of that order, which would split it.", "The remaining notes are on the crystal's structure and ground state.", "In our tests on UO₂, CeO₂ and CeF₃, the gap in r²SCAN+U was about 1 to 3 eV too narrow (against the measured gaps in Chen and Kaltsoyannis, J. Phys. Chem. C 126, 11426, 2022; Lukens et al., Chemical Science, 2023; and Itoh et al., Journal of Luminescence, 2009).", "r²SCAN+U can choose the wrong magnetic order, or give one to a crystal that really has none."], "caution": "The crystal's structure or ground state is in some doubt; see the notes after the results.", "structure": {"cell": {"a": 15.572, "b": 4.038, "c": 10.324, "beta": 117.36}, "sites": [["Ce", "4i", 0.0906, 0, 0.4442], ["Gd", "4i", 0.3597, 0, 0.2026], ["Cl", "4i", 0.1609, 0, 0.0065], ["Cl", "4i", 0.2687, 0, 0.3771], ["Cl", "4i", 0.4588, 0, 0.7768]], "relaxed_in": "r²SCAN+U (U = 1 eV on Ce)", "starting_structure": "a calculated one from the Open Quantum Materials Database"}, "values": {"sites": {"Ce": {"Vzz_1e21_V_per_m2": null}, "Gd": {"Vzz_1e21_V_per_m2": -3.75, "asymmetry": 0.3, "isotope": "155Gd", "quadrupole_coupling_size_MHz": 115, "highest_NQR_line_MHz": 58.5}, "Cl1": {"Vzz_1e21_V_per_m2": -3.35, "asymmetry": 0.15, "Vzz_axis": "at 56° to its shortest bond (to Gd)", "isotope": "35Cl", "quadrupole_coupling_size_MHz": 6.63, "highest_NQR_line_MHz": 3.33}, "Cl2": {"Vzz_1e21_V_per_m2": 2.97, "asymmetry": 0.39, "Vzz_axis": "at 21° to its shortest bond (to Gd)", "isotope": "35Cl", "quadrupole_coupling_size_MHz": 5.87, "highest_NQR_line_MHz": 3.01}, "Cl3": {"Vzz_1e21_V_per_m2": 0.77, "asymmetry": 0.13, "Vzz_axis": "towards a neighbouring Gd", "isotope": "35Cl", "quadrupole_coupling_size_MHz": 1.52, "highest_NQR_line_MHz": 0.762}}}, "ground_state": {"method": "r²SCAN+U", "program": "dft", "energy_above_hull_meV_per_atom": 50, "magnetic_order": "antiferromagnetic"}, "notes_on_the_results": {"notes": ["In 10²¹ V/m², Vzz comes out as +5.15 (asymmetry 0.05) at Ce. That isn't given as a value, since the f shell may be partly filled, and this calculation can't be relied on for which of its orbitals are filled.", "By Löwdin's projections, Cl1's p orbital along the axis of Vzz holds 1.86 electrons, and the two across it 1.80 each on average; Cl2's p orbital along the axis of Vzz holds 1.77 electrons, and the two across it 1.82 each on average; Cl3's p orbital along the axis of Vzz holds 1.79 electrons, and the two across it 1.80 each on average. These counts move charge from anions to cations, so they compare only between sites with like neighbours, and to about 0.03 electron. In our tests an imbalance of under 0.2 electron followed the gradient poorly.", "The remaining notes are on the crystal's structure and ground state.", "An order of the f orbitals strains the crystal by up to 0.6% and shifts atoms by up to 0.02 Å, which is averaged out in the structure that is given.", "The electrons with a U may settle in several states, and this is the lowest that a search found in this cell."]}, "run_times": {"this_property": ["r²SCAN+U single point with electric field gradients (20 atoms, 72 k-points, spin-polarised): 5.2 min on 16 vCPUs (Intel Xeon).", "r²SCAN+U single point (20 atoms, 72 k-points, spin-polarised): 3.9 min on 16 vCPUs (Intel Xeon).", "Together these used 2.4 vCPU-hours."]}}